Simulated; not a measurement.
{"formula": "Gd2Rh2Pb", "space_group": "Cmmm", "property": "magnetic ground state among collinear orders", "method": {"name": "r²SCAN", "program": "dft", "known_error": "On compounds whose moments are Gd's in our tests, it told rightly whether a magnet has a net moment or is an antiferromagnet in 74 of 88, and gave a net moment to 14 of the 68 antiferromagnets. Its competing phases and elements may have used any of our builds. Put on one zero, their energies agreed within 0.13 meV per atom in nine of ten, but about one magnetic run in fifty ended in another state."}, "notes": ["The moments are spins alone, and a site's is that within a sphere whose radius is about 0.4 of its atom's shortest bond.", "The values with spin–orbit coupling rest on a further run, with no atom moved and the spins started along c. All the others leave it out.", "r²SCAN can choose the wrong magnetic order in a metal."], "caution": "Some of these results are doubtful; see the notes after them.", "values": {"magnetic_order": "antiferromagnetic", "kind_of_order_is_decided_in_this_method": false, "net_moment_μB_per_formula_unit": 0.0, "site_moments_μB": {"Gd": [7.04, -7.04]}, "with_spin_orbit": {"sizes_of_spin_moments_μB": {"Gd": 7.02}}, "without_it_on_the_same_k_points": {"sizes_of_spin_moments_μB": {"Gd": 7.04}}, "list_of_orders": [{"order": "the ground state's order (spins opposed in half of the Gd–Gd pairs at 3.75 Å, none at 3.79 Å and none at 4.32 Å)", "energy_meV_per_magnetic_atom": -3.9}, {"order": "spins opposed in all of the Gd–Gd pairs at 3.75 Å, all at 3.79 Å and none at 4.32 Å", "energy_meV_per_magnetic_atom": -3.6}, {"order": "spins opposed in all of the Gd–Gd pairs at 3.75 Å, none at 3.79 Å and none at 4.32 Å", "energy_meV_per_magnetic_atom": -0.4}, {"order": "parallel spins", "energy_meV_per_magnetic_atom": 0}]}, "structure": {"cell": {"a": 4.039, "b": 14.902, "c": 3.779}, "sites": [["Gd", "4i", 0, 0.1435, 0], ["Rh", "4j", 0, 0.314, 0.5], ["Pb", "2c", 0.5, 0, 0.5]], "relaxed_in": "r²SCAN", "starting_structure": "a calculated one from the Alexandria database"}, "ground_state": {"method": "r²SCAN", "program": "dft", "energy_above_hull_meV_per_atom": 5}, "notes_on_the_results": {"notes": ["By their coarse meshes of k-points, the list's energies can be several meV off.", "The magnetic order is undecided, since the lowest states are too close to rank with confidence. One of them has a net moment of 14.3 μB per formula unit, and the values are for another. Spins are opposed in half of the Gd–Gd pairs at 3.76 Å and in none at 3.78 Å. The spins form (110) layers 1.1 to 2.8 Å apart, two up and two down.", "This is the lowest state found from 12 collinear starts. The list's distances and energies, per Gd, are from rougher runs with fewer k-points, on the structure relaxed from parallel spins. With the two compared states relaxed and with the full k-points, this state lies 1.1 meV per Gd below parallel spins. The list leaves out further states, from +0.4 up."]}}